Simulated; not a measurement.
{"formula": "BaLaPd2Ga2", "space_group": "P-3m1", "property": "relaxed structure and formation energy", "method": {"name": "r²SCAN", "program": "dft", "known_error": "On alloys and other crystals with few anions or none in our tests, it missed measured formation enthalpies by 0.05 eV per atom and volumes by 1.5% on average. Its competing phases and elements may have used any of our builds. Put on one zero, their energies agreed within 0.13 meV per atom in nine of ten, but about one magnetic run in fifty ended in another state."}, "notes": ["The hull is built from a list of measured and predicted phases of these elements, in the same method. Most of those were relaxed by a learned potential and then loosely by DFT, which in a few left the potential's cell as it was.", "In our tests the cohesive energies of 22 transition metals missed by 0.4 eV per atom on average, and a compound carries its elements' errors in proportion.", "The states at the Fermi level are averaged over about 0.1 eV.", "Our list of phases has no other structure of this formula, so none was compared."], "values": {"formation_energy_eV_per_atom": -0.748, "energy_above_hull_meV_per_atom": 50, "cohesive_energy_eV_per_atom": 4.06, "band_gap_eV": 0.0, "states_at_fermi_level_per_eV_per_atom": 0.64, "unenhanced_sommerfeld_coefficient_mJ_per_K2_per_mol_of_atoms": 1.51, "density_g_per_cm3": 6.95, "volume_Å3_per_atom": 25.03, "magnetic_order": "none", "dimensions_of_bonding": 3, "is_polar": false, "nearest_neighbours_Å": {"Pd–Ga": 2.59, "La–Pd": 3.19, "Ba–Ga": 3.51}, "neighbours": {"Ba": "6 Ga at 3.51 Å and 6 Pd at 3.57 Å", "La": "6 Pd at 3.19 Å and 6 Ga at 3.23 Å", "Pd": "3 Ga at 2.59 Å, 3 La at 3.19 Å and 3 Ba at 3.57 Å", "Ga": "3 Pd at 2.59 Å, 3 La at 3.23 Å and 3 Ba at 3.51 Å"}, "lowest_mixture_of_other_formulas": [{"formula": "BaPdGa", "space_group": "P2_13", "share_of_atoms": 0.5, "formation_energy_eV_per_atom": -0.705, "structure_is_from": "Alexandria"}, {"formula": "LaPdGa", "space_group": "Pnma", "share_of_atoms": 0.5, "formation_energy_eV_per_atom": -0.89, "structure_is_by_analogy": true}], "energy_above_that_mixture_meV_per_atom": 50}, "structure": {"cell": {"a": 4.481, "c": 8.637}, "sites": [["Ba", "1a", 0, 0, 0], ["La", "1b", 0, 0, 0.5], ["Pd", "2d", "1/3", "2/3", 0.2842], ["Ga", "2d", "1/3", "2/3", 0.7246]], "relaxed_in": "r²SCAN", "before_relaxation": {"source": "a calculated one from the Alexandria database", "space_group": "P-3m1", "cell": {"a": 4.58, "c": 8.319}, "sites": [["Ba", "1a", 0, 0, 0], ["La", "1b", 0, 0, 0.5], ["Pd", "2d", "1/3", "2/3", 0.2909], ["Ga", "2d", "1/3", "2/3", 0.7188]]}}, "notes_on_the_results": {"notes": ["DFT reaches this structure both by itself and after a learned potential has taken the relaxation's first steps. No distortion of lower symmetry was looked for, except any that an order of spins or orbitals brings, so the crystal may be unstable against one.", "The formation energy is relative to bcc Ba, double hcp La, fcc Pd (ferromagnetic in r²SCAN, unlike the real metal; the moments lower that metal by about 10 meV per Pd atom) and α-Ga.", "No lower state came from starting with parallel spins."]}, "run_times": {"relaxation_and_ground_state": ["The learned potential PET-MAD, first guess at the structure, which DFT may not use (6 atoms): 14 s on 4 vCPUs (AMD EPYC).", "r²SCAN single point, 6 runs (6 atoms): from 8 s (243 k-points, light settings) to 15 s (726 k-points) on 4 vCPUs (AMD EPYC), summing to 65 s.", "r²SCAN relaxation, 2 runs (6 atoms, 5 steps): 14 s (144 k-points) and 18 s (375 k-points) on 4 vCPUs (AMD EPYC).", "r²SCAN relaxation (6 atoms, 726 k-points, 6 steps): 14 s on 16 vCPUs (AMD EPYC).", "r²SCAN single point with band energies (6 atoms, 375 k-points, bands at 208 k-points): 22 s on 4 vCPUs (AMD EPYC).", "Together these used 13 vCPU-minutes."]}}